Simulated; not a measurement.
{"formula": "CaY6Te8", "space_group": "Fm-3m", "property": "optical response and colour of a metal", "method": {"name": "r²SCAN+rVV10", "program": "dft", "known_error": "In our tests on 21 metals, its reflectance near 633 nm missed the measured one by 4 percentage points in the median, but by 19 to 28 in copper, TiN and AuAl₂, and in an earlier test by 38 in VN."}, "notes": ["The spectrum is that of independent particles, without local fields or spin–orbit coupling. The free electrons' damping isn't calculated, but taken as 0.1 eV. The transitions between bands are smeared by 0.1 eV, and their lifetimes, which would smooth peaks and dips, are left out.", "A reflectance is a flat surface's at normal incidence, and the colour is that of its mirror reflection in daylight. They and ε are means over polarisations. The film is free-standing and has that mean ε, and the sunlight is AM1.5G. The sphere is far smaller than the wavelength, and a value for a range is a mean over photon energy. The dip is the lowest clear local minimum from 390 to 750 nm, and its place is only rough.", "The lowest plasmon is taken as the first energy at which ε₁ rises through zero with an ε₂ under 2, or under 5 if that zero is sharp. The strongest peak of energy loss can lie far higher. Over 8 eV ε₁ often grazes zero, so the plasmon can be many eV wide, and another zero could have counted. Its energy hasn't been tested against measurement."], "structure": {"cell": {"a": 12.264}, "sites": [["Ca", "4a", 0, 0, 0], ["Y", "24d", 0, 0.25, 0.25], ["Te", "8c", 0.25, 0.25, 0.25], ["Te", "24e", 0.2565, 0, 0]], "relaxed_in": "r²SCAN+rVV10", "starting_structure": "a calculated one from the Alexandria database"}, "values": {"unscreened_plasma_energy_of_free_electrons_eV": 4.0, "lowest_plasmon_eV": 15.82, "interband_onset_eV": null, "reflectance_percent": {"450 nm": 29, "550 nm": 16, "633 nm": 10, "650 nm": 10}, "permittivity_at_633_nm": {"ε1": 3.0, "ε2": 1.5}, "dip_in_reflectance": {"wavelength_nm": 680, "reflectance_percent": 9}, "interband_ε2": {"0.5 eV": 1.9, "0.75 eV": 1.5, "1 eV": 5.5, "1.25 eV": 2.7, "1.5 eV": 1.7, "2 eV": 1.2, "3 eV": 6.0, "5 eV": 7.2}, "colour_CIELAB": {"L*": 47, "a*": -3, "b*": -23, "C*": 23}, "sunlight_absorbed_by_an_opaque_piece_percent": 62, "daylight_through_a_10_nm_film_percent": 84, "absorption_of_a_small_sphere_in_water_um2_per_um3": {"400 to 700 nm": 6.8, "700 to 1350 nm": 24}, "mean_interband_ε2_from_800_to_2500_nm": 2.7}, "ground_state": {"method": "r²SCAN+rVV10", "program": "dft", "energy_above_hull_meV_per_atom": 24, "magnetic_order": "none"}, "notes_on_the_results": {"notes": ["The mean ε₁ first rises through zero at 1.58 eV, but with an ε₂ of 2.0 that is too damped to count as a plasmon. With such a loss a zero counts only if its width is under a fifth of its energy, and this one's width is 0.35 eV. The lowest zero that is sharp, or has little loss, is the plasmon at 15.82 eV.", "Up to 8 eV, the mean ε₂ of the transitions between bands has local peaks of 5.5 at 1.0 eV and 9.6 at 4.4 eV. It is already over 1 at 0.3 eV, the lowest energy that is looked at, so no onset is given. But it falls under 1 higher up. Counting only energies below 5 eV, it stays there longest from 2.10 eV, and that stretch ends at 2.46 eV. A clear window, in which it stays under 1 just above the plasmon, is looked for only where the plasmon lies under 5 eV.", "Between 0.5 and 5 eV, a small sphere of it in water absorbs with its most prominent peak at 1.36 eV, where its cross-section for each volume is 51 μm² per μm³ and ε is −2.9 + 2.7i. The sphere's plasmon needs ε₁ near −3.5 and a small ε₂."]}, "run_times": {"this_property": ["r²SCAN+rVV10 single point with independent-particle optics (15 atoms, 5×5×5 k-mesh, 262 bands, k·p interpolation between the k-points): 2.2 min on 4 vCPUs (AMD EPYC)."]}}